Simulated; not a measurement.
{"formula": "LiPb2B5O10", "space_group": "P2_1/m", "property": "refractive index and optical absorption", "method": {"name": "r²SCAN with spin–orbit coupling, by independent particles, with the shift that would give HSE06's gap without the coupling, and without excitons, local fields or phonons", "program": "dft", "known_error": "In our tests it missed 15 measured gaps of compounds of Tl, Pb or Bi by 0.4 eV on average, mostly too low, and eight refractive indices were 4% too high."}, "notes": ["Each transition is smeared by 0.1 eV, which limits how well an onset is placed.", "The remaining notes are on the crystal's structure and ground state.", "The gap in r²SCAN is typically 20 to 30% too narrow, by our tests.", "With spin–orbit coupling a gap in r²SCAN is usually too narrow, so it needn't be nearer the real one than the gap without."], "structure": {"cell": {"a": 4.415, "b": 14.066, "c": 6.897, "beta": 107.79}, "sites": [["Li", "2e", 0.0681, 0.25, 0.0225], ["Pb", "4f", 0.392, 0.5814, 0.6898], ["B", "2e", 0.3385, 0.25, 0.4897], ["B", "4f", 0.031, 0.5763, 0.1842], ["B", "4f", 0.4672, 0.1615, 0.8173], ["O", "2e", 0.3063, 0.25, 0.2906], ["O", "2e", 0.4005, 0.25, 0.9002], ["O", "4f", 0.1752, 0.5085, 0.3213], ["O", "4f", 0.1869, 0.6415, 0.1025], ["O", "4f", 0.3015, 0.0805, 0.8805], ["O", "4f", 0.3666, 0.1644, 0.593]], "relaxed_in": "r²SCAN", "starting_structure": "a calculated one from the Materials Cloud three-dimensional crystals database, as copied in the data set Massive Atomic Diversity"}, "values": {"refractive_index_at_long_wavelengths": 1.85, "electronic_permittivity": 3.42, "refractive_index_at_589_nm": 1.89, "refractive_index_at_589_nm_by_polarisation": {"at 43° from c": 1.87, "at 25° from a": 1.88, "along b": 1.91}, "birefringence_at_long_wavelengths": 0.03, "birefringence_at_589_nm": 0.034, "abbe_number": 31, "onset_of_direct_absorption_at_1_per_μm_eV": 4.87, "onset_above_band_gap_eV": 0.41, "onset_of_direct_absorption_at_10_per_μm_eV": 5.09, "direct_absorption_at_589_nm_per_μm": 0, "efficiency_of_an_ideal_solar_cell_0.5_μm_thick_by_direct_absorption_percent": 0.0}, "ground_state": {"method": "r²SCAN", "program": "dft", "energy_above_hull_meV_per_atom": 0, "magnetic_order": "none"}, "notes_on_the_results": {"notes": ["Every transition is moved up by 0.93 eV, which without the coupling would make the least direct gap 5.12 eV, as in HSE06. The coupling narrows r²SCAN's least direct gap by 0.30 eV, to 3.89 eV, which the shift makes 4.82 eV. It narrows r²SCAN's band gap by 0.30 eV, and the same change turns the 4.76 eV in HSE06 into 4.46 eV.", "Some polarisation reaches 1 per μm at 4.82 eV, and at 5.00 eV all of them do, a spread of 0.18 eV. The first polarisation lies along b and the last at 6° from c, 90° apart.", "Up to 12 eV, the mean ε₂, smoothed, has peaks of 2.9 at 5.6 eV and 3.6 at 8.3 eV.", "Without the coupling, by the same functional and shift, absorption would reach 1 per μm at 5.29 eV, which is 0.53 eV above its band gap of 4.76 eV; the spread between polarisations would be 0.29 eV; the index at 589 nm would be 1.86; the Abbe number would be 37.3; a film's efficiency would be 0.0%."]}, "run_times": {"this_property": ["r²SCAN single point (36 atoms, 24 k-points): 21 s on 4 vCPUs (AMD EPYC).", "r²SCAN single point (36 atoms, 96 k-points): 20 s on 16 vCPUs (AMD EPYC).", "HSE06 single point with band energies (36 atoms, 12 k-points, bands at 6 k-points): 33 s on 16 vCPUs (AMD EPYC).", "r²SCAN+SOC single point with band energies (36 atoms, 24 k-points, with a search for the band edges over many further k-points): 24 s on 16 vCPUs (AMD EPYC).", "r²SCAN+SOC single point with independent-particle optics (36 atoms, 72 k-points, 576-point k-mesh for the optics, 188 empty bands): 51 min on 32 vCPUs (AMD EPYC).", "r²SCAN single point with independent-particle optics, 2 runs (36 atoms, 94 empty bands): 4.1 min (72 k-points, 576-point k-mesh for the optics) and 6.1 min (48 k-points) on 16 vCPUs (AMD EPYC).", "Together these used 30 vCPU-hours."]}}